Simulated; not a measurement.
{"title": "the dangling bond of (*Ge)(*GeH)₂Ge• taking F from ClF₃, on Ge(110), with one H on each top Ge atom", "sort": "a dangling bond's halogenation", "process": "chemical etching, by neutral molecules or atoms in a vacuum, with no ions, light or solvent", "equation": "(*Ge)(*GeH)₂Ge• + ClF₃(g) → (*Ge)(*GeH)₂GeF + ClF₂(g)", "notation": "A star marks an atom that is bound to the rest of the solid, a dot a dangling bond, and (g) one molecule or atom in the gas.", "surface": "Ge(110), with one H on each top Ge atom. On the reacting Ge atom, H was taken off, which leaves a dangling bond.", "molecules": ["ClF₃, chlorine trifluoride"], "series": [{"series": "A dangling bond takes a halogen from a molecule (the surface: Ge(110), with one H on each top Ge atom; the site: 1; the atom's end groups: none; the atom's bonds to the solid: 3)", "what_changes": "the etchant", "here": "ClF₃"}, {"series": "A dangling bond takes a halogen from a molecule (the etchant: ClF₃; the atom's end groups: none; the atom's bonds to the solid: 3)", "what_changes": "the surface and its site", "here": "Ge(110), with one H on each top Ge atom; site 1; (*Ge)(*GeH)₂Ge"}], "method": {"slab": "The slab was cut from the bulk crystal, with 5 atomic layers and an H-capped back. The lowest layer and its H are held. For this record DFT relaxed all but the 24 held atoms of the slab's 83 (Ge₆₀H₂₃), in a periodic cell of 12.00 by 11.31 Å at 90° (1.36 nm²) that is 27.5 Å high. The cell's sides and the held atoms' places were set beforehand, with our DFT code, another plane-wave PAW code.", "dft": "Plane-wave PAW DFT in VASP 6.6.1, with a cutoff of 500 eV, a 2×2 mesh of k-points shifted from Γ by 0.5 and 0.5 of a step, Gaussian smearing of 0.01 eV and a dipole correction. Each gas is one molecule in a box, at the same cutoff. The PAW datasets are VASP's Cl_h, F_GW_new, Ge_GW, Ge_d and H_GW, whose projectors are applied in real space on slabs. Of an element's two, the one with the d shell as valence is for its atoms in the bonds that the search named, those that leave, those bound to N, O or F before the step, and a gas's. Structures were converged on r²SCAN+rVV10's own forces, to 0.045 eV/Å unless a doubt says otherwise, by our optimiser, in which a learned potential only chooses the next point. Each energy is then a single point from a fresh start, with its total moment held at a whole number. Where a closed shell on a slab had orbitals that polarise easily, or a narrow gap, a start with opposed moments was tried too, and a triplet if that won, if the gap was narrow or, in r²SCAN+rVV10, if one atom had filled and empty levels close together. A molecule with a small gap was tried at other total moments. Other methods began from r²SCAN+rVV10's moments, and on a slab kept an open shell's total. The lowest state is given, and that search can miss a lower one. The values in HSE06-D3(BJ), rev-vdW-DF2 and RPBE are such single points on r²SCAN+rVV10's structures, and not those methods' own minima or saddles. RPBE has no dispersion term, so can put a state that dispersion binds, as it does a large adsorbed molecule, far too high. Short launches in RPBE start each run, seed its spins, and print the charges of r²SCAN+rVV10's orbitals, which they then hold still. Their energies and forces, of which VASP can warn, aren't used. HSE06's exact exchange is on VASP's coarser grid (PRECFOCK = Fast), which by an estimate puts about 1% of such cases off by 0.02 to 0.05 eV, or over 10% of a small value.", "search": "Paths were searched with the potential PET-MAD (PET-MAD-S 1.6, learned from r²SCAN without spin), with D3(BJ) added. From 2 choices of reacting atoms it relaxed 129 poses with the bonds half made, tried to climb from 17 of them to saddles, and drove the bonds from 10 other starts, and found 11 paths, repeats included. One of the lowest paths was then tried in DFT. A lower path, or another reaction altogether, may exist. Any barrier between the gas and the path's start wasn't searched for in DFT. Beside those counts, a second search from 22 new starts, with another learned potential, offered DFT no further path. The lowest product was also sought by a second search, from new starts.", "clusters": "A value “on a cluster” is the slab's in HSE06-D3(BJ), plus the named method's less HSE06-D3(BJ)'s on H15ClF3Ge7, which is cut from each structure around the reacting atoms, with H on its 13 cut bonds. A gas is its own cluster. Those runs are PySCF's, all-electron and scalar-relativistic (X2C), with density fitting and no counterpoise correction. The functionals are in x2c-TZVPPall with added diffuse functions, and the VV10 and rVV10 terms are evaluated on densities that were converged without them. Whatever the cluster leaves out, such as most of a molecule's binding by dispersion, stays the hybrid's. As a test of the cut, the change from r²SCAN+rVV10 to HSE06-D3(BJ) in the reaction energy differs by 0.03 eV between cluster and slab, or 1% of that value. In six steps of deposition, ωB97M-V's values on a cluster lay a mean 0.07 eV (6%) from its values on the whole slab in our DFT code, mostly binding more, and 0.19 eV (25%) for one adsorption.", "zero_point_terms": "They are harmonic, from the vibrations of 10 atoms at and around the reacting bonds, with all the others held. DFT's are from central differences of 0.03 Å, which soften the turning of an X–H, so that a free H₂'s or HF's reads up to about 200i cm⁻¹. "}, "known_errors": ["For five abstractions of H from silanes and germane by H or Br atoms in the gas, whose measured activation energies are 0.03 to 0.22 eV, r²SCAN+rVV10 and HSE06-D3(BJ) gave no barrier, and CCSD(T) on r²SCAN+rVV10's paths was 67% too low, so all missed our mark. These checks, and any counts of repeated searches, are from calculations in our DFT code, another code. The quickest 26 of 28 steps that were searched afresh in both codes had the same sort of outcome, though in one a search found only a part of the path. Their r²SCAN+rVV10 barriers and other energies differed by a mean 0.018 eV (under 2%), and by at most 0.05 eV but for two reaction energies (0.13 and 0.28 eV), whose searches probably found different products. The other 2 weren't compared.", "In a random 44 steps with a whole barrier, a harder search from another seed moved that by a mean 0.04 eV (3%), and lowered no highest saddle by over 0.05 eV, but in two it found only a barrier 0.3 or 0.5 eV (5 or 48%) higher. Of eight with a partial or stray path, it lowered one by 1.05 eV (75% of those barriers' mean). Of 11 with no barrier, it gave a saddle in one. ", "Energies are electronic ones, extrapolated to no smearing, with no zero-point, thermal or entropy terms and no spin–orbit coupling. They hold for this slab and coverage, and the slab's size wasn't varied for this case."], "doubts": ["Semilocal DFT spreads an unpaired electron too widely, which usually lowers a radical's barriers, and can remove them.", "Some of these results are doubtful; see the notes after them."], "reacting_bonds": {"mechanism_searched": "The reacting Ge atom takes F from the molecule, whose rest leaves as a radical.", "site_and_mechanism": "directly", "bonds_to_form": ["Ge49–F86"], "bonds_to_break": ["F86–Cl84"]}, "outcome": "No barrier was found along this path. DFT followed it downhill to the reacted state. It starts 0.16 eV below the reactants apart, with the gas's nearest atom 3.7 Å from one of the surface's. The step's largest rise is from the path's end to the products apart.", "values": [{"quantity": "barrier from the path's start to its end", "definition": "No saddle was found, in r²SCAN+rVV10. The other methods didn't test that.", "eV": {"r²SCAN+rVV10": 0.0}}, {"quantity": "largest rise, with further reactions", "definition": "Each method's own largest rise from one state to a later one, between the reactants and the products, among the states that it calculated. In r²SCAN+rVV10 it's from the path's end to the products apart. It isn't that of the equation as written, since other bonds have changed too (in the path's end, Ge49–F87 formed, and Ge45–Ge49 and Cl84–F87 parted).", "eV": {"r²SCAN+rVV10": 2.02, "HSE06-D3(BJ)": 2.09, "rev-vdW-DF2": 1.9, "RPBE": 1.53, "ωB97M-V on a cluster": 2.46}, "agreement": "The slab's 3 methods with dispersion span 0.19 eV, or 9% of r²SCAN+rVV10's value.", "zero_point_term_to_add_eV": {"r²SCAN+rVV10": -0.04}}, {"quantity": "reaction energy", "definition": "The energy of the products apart less that of the reactants apart. It's negative where the step releases energy. The surface after was relaxed from this path's end, and may not be in its lowest form.", "eV": {"r²SCAN+rVV10": -2.8, "HSE06-D3(BJ)": -2.75, "rev-vdW-DF2": -2.65, "RPBE": -2.66, "ωB97M-V on a cluster": -2.79}, "agreement": "The slab's 3 methods with dispersion agree on the sign, and span 0.15 eV, or 5% of r²SCAN+rVV10's value. RPBE, without dispersion, has the same sign as r²SCAN+rVV10.", "zero_point_term_to_add_eV": {"r²SCAN+rVV10": -0.04}}, {"quantity": "reaction energy before anything leaves, with further reactions", "definition": "The energy of the path's end less that of the reactants apart. It isn't that of the equation as written, since other bonds have changed too (in the path's end, Ge49–F87 formed, and Ge45–Ge49 and Cl84–F87 parted).", "eV": {"r²SCAN+rVV10": -4.82, "HSE06-D3(BJ)": -4.84, "rev-vdW-DF2": -4.56, "RPBE": -4.19, "ωB97M-V on a cluster": -5.25}, "agreement": "The slab's 3 methods with dispersion agree on the sign, and span 0.28 eV, or 6% of r²SCAN+rVV10's value. RPBE, without dispersion, has the same sign as r²SCAN+rVV10.", "zero_point_term_to_add_eV": {"r²SCAN+rVV10": 0.0}}, {"quantity": "desorption energy of what leaves, with further reactions", "definition": "The energy of the products apart less that of the path's end. It includes the surface's relaxation afterwards, and no barrier to it was searched for. It isn't that of the equation as written, since other bonds have changed too (in the path's end, Ge49–F87 formed, and Ge45–Ge49 and Cl84–F87 parted).", "eV": {"r²SCAN+rVV10": 2.02, "HSE06-D3(BJ)": 2.09, "rev-vdW-DF2": 1.9, "RPBE": 1.53, "ωB97M-V on a cluster": 2.46}, "agreement": "The slab's 3 methods with dispersion agree on the sign, and span 0.19 eV, or 9% of r²SCAN+rVV10's value. RPBE, without dispersion, has the same sign as r²SCAN+rVV10.", "zero_point_term_to_add_eV": {"r²SCAN+rVV10": -0.04}}], "notes": ["A separate search over sites and conformers found no product of this equation alone that lies more than 0.05 eV below this path's."], "states": {"about": "All of these are r²SCAN+rVV10's, unless a key names another method. An atom's number is its place in the cell, and a bonded neighbour is any atom within about 1.3 times the sum of the covalent radii, which at a saddle can be a mere contact. Energies count from the surface before the step, with any arriving gas far away. Stiff vibrations are the harmonic ones above 1300 cm⁻¹, of the atoms around the reacting bonds alone. An atom's moment is that within its Voronoi cell. A slab's gap and edges are those of the whole thin slab at its k-points, surface states and underside included, so they aren't the material's own. Those points omit Γ, so they can overstate even the slab's gap, and serve only to compare states. Where a molecule has no bound empty level, its LUMO is a state of its box. The dipole is the whole cell's, and is positive where its positive end is on top. Bader's charges are left out where their basins were doubtful, and on a slab with covalent bonds between like atoms, where their signs can mislead. Hirshfeld's are on another scale, and are usually several times smaller. ", "in_order": [{"state": "the surface before the step", "is": "a minimum", "stiff_vibrations_per_cm": [2063, 2066], "bonded_neighbours_Å": {"Ge49": "Ge57 2.43, Ge55 2.43, Ge45 2.44"}, "hirshfeld_charges_e": {"Ge49": 0.01}, "moments_muB": {"cell": 1.0, "Ge49": 0.57}, "gap_eV": {"r²SCAN+rVV10": 0.81, "HSE06-D3(BJ)": 1.14}, "band_edges_from_the_vacuum_eV": {"r²SCAN+rVV10": {"highest_filled": -4.88, "lowest_empty": -4.07}, "HSE06-D3(BJ)": {"highest_filled": -5.04, "lowest_empty": -3.9}}, "dipole_e_Å": -0.03}, {"state": "the arriving gas", "is": "a molecule of ClF₃", "lengths_Å": {"F86–Cl84": 1.61}, "bonded_neighbours_Å": {"Cl84": "F86 1.61, F85 1.72, F87 1.72", "F86": "Cl84 1.61"}, "hirshfeld_charges_e": {"Cl84": 0.46, "F86": -0.05}, "homo_lumo_gap_eV": {"r²SCAN+rVV10": 3.45, "HSE06-D3(BJ)": 5.15}}, {"state": "the path's start", "is": "no minimum, but the point from which DFT's free relaxation began, as the potential's search placed it", "energy_eV": -0.16, "lengths_Å": {"Ge49–F86": 3.72, "F86–Cl84": 1.73}}, {"state": "the path's end", "is": "a minimum", "energy_eV": -4.82, "lengths_Å": {"Ge49–F86": 1.76, "F86–Cl84": 3.43}, "stiff_vibrations_per_cm": [2065, 2070], "bonded_neighbours_Å": {"Ge49": "F86 1.76, F87 1.79, Ge57 2.45, Ge55 2.45", "Cl84": "F85 1.66", "F86": "Ge49 1.76"}, "hirshfeld_charges_e": {"Ge49": 0.32, "Cl84": 0.1, "F86": -0.23}, "moments_muB": {"cell": 1.0, "Ge45": 0.51}, "gap_eV": {"r²SCAN+rVV10": 0.79, "HSE06-D3(BJ)": 1.13}, "dipole_e_Å": -0.55, "other_bonds_since_the_reactants": "Ge49–F87 formed, and Ge45–Ge49 and Cl84–F87 parted"}, {"state": "the surface after the step", "is": "a minimum", "lengths_Å": {"Ge49–F86": 1.78}, "stiff_vibrations_per_cm": [2072, 2076], "bonded_neighbours_Å": {"Ge49": "F86 1.78, Ge55 2.44, Ge57 2.44, Ge45 2.44", "F86": "Ge49 1.78"}, "hirshfeld_charges_e": {"Ge49": 0.18, "F86": -0.25}, "gap_eV": {"r²SCAN+rVV10": 2.13, "HSE06-D3(BJ)": 2.48}, "band_edges_from_the_vacuum_eV": {"r²SCAN+rVV10": {"highest_filled": -5.19, "lowest_empty": -3.06}, "HSE06-D3(BJ)": {"highest_filled": -5.37, "lowest_empty": -2.89}}, "dipole_e_Å": -0.17}, {"state": "the leaving gas", "is": "a molecule of ClF₂", "bonded_neighbours_Å": {"Cl84": "F85 1.72, F87 1.72"}, "hirshfeld_charges_e": {"Cl84": 0.3}, "moments_muB": {"molecule": 1.0, "Cl84": 0.53, "F85": 0.24, "F87": 0.24}, "homo_lumo_gap_eV": {"r²SCAN+rVV10": 1.22, "HSE06-D3(BJ)": 2.7}}]}, "structures": {"about": "Positions in Å of the reacting groups and the atoms that hold them, with the vacuum along +z. The minima and saddles are r²SCAN+rVV10's. The slab is periodic in its plane, so two bonded atoms may be printed a cell apart.", "the path's start": "Ge45 6.00 0.01 13.29; Ge49 6.00 1.46 15.27; Ge55 3.99 2.82 15.26; Ge57 8.01 2.82 15.25; Cl84 6.05 1.42 20.70; F85 7.12 0.06 20.87; F86 6.11 1.20 18.98; F87 4.99 2.76 20.44", "the path's end": "Ge45 6.00 0.00 13.21; Ge49 6.00 2.00 16.02; Ge55 3.86 2.92 15.29; Ge57 8.15 2.90 15.28; Cl84 8.05 1.38 18.65; F85 9.47 0.70 19.14; F86 5.96 0.25 16.18; F87 6.02 2.37 17.77"}, "notes_on_the_results": {"doubts": ["By the path's end, Ge49–F87 formed, and Ge45–Ge49 and Cl84–F87 parted too. The equation doesn't show that, and the energies include it.", "The relaxation of the leaving gas ran out of steps, with a largest force of 0.06 eV/Å."]}, "run_times": ["search for the step's paths with the learned potential PET-MAD and D3(BJ) (87 atoms): 2,276 s on 16 vCPUs (Intel Xeon).", "starts for a second search with the learned potential PET-MAD and D3(BJ) (87 atoms): 192 s on 8 vCPUs (Intel Xeon).", "searches for saddles and their ends with a learned potential, and not DFT (87 atoms): 204 s on one shared H100.", "search for the lowest product with the learned potential PET-MAD and D3(BJ) (87 atoms): 182 s on 16 vCPUs (AMD EPYC).", "first guesses at the step's saddles with the learned potential PET-MAD and D3(BJ) (87 atoms): 260 s on 16 vCPUs (AMD EPYC).", "relaxations with a learned potential, and not DFT (84 atoms): 26 s on one shared H100.", "checks of the proposed structures with the learned potential PET-MAD and D3(BJ) (87 atoms): 35 s on 8 vCPUs (AMD EPYC).", "single points of a molecule or a capped cluster in HSE06-D3(BJ), ωB97M-V, r²SCAN+rVV10, in a triple-zeta basis, in PySCF, 3 runs (22 to 26 atoms): 204 to 1,028 s each on 16 vCPUs (Intel Xeon).", "single points of a molecule or a capped cluster in HSE06-D3(BJ), ωB97M-V, r²SCAN+rVV10, in a triple-zeta basis, in PySCF, 2 runs (3 to 4 atoms): 24 to 52 s each on 8 vCPUs (AMD EPYC, Intel Xeon)."]}